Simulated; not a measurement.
{"material": "amorphous SiO₂/largely crystalline HfO₂ with an oxide layer of 50% Al and 50% Ca, at 3.6×10¹⁴ cations/cm²", "family": "thinner and thicker dipole layers between amorphous silica and largely crystalline hafnia", "design": {"dopant": "Al", "codopant": "Ca", "share": 50, "cations": 4}, "added_cations_1e14_per_cm2": {"Al": 1.81, "Ca": 1.81}, "method": "Learned potentials made this structure. NEP89 quenched the two films, and PET-MAD relaxed them, and then, with every mass set to 25 u, melted the middle of the stack at 5000 K, held it at 3200 K for 4.5 ps, cooled it to 1400 K in 9 ps and then to 100 K, and relaxed it. r²SCAN at 500 eV (PAW, Γ point, dipole correction) then relaxed it for up to 12 steps, towards 0.12 eV/Å. Atoms tagged 0 stayed where the potentials put them, and those tagged 2 moved as one body. The undoped stacks' and crystalline oxides' values were calculated beforehand in the DFT code, with the same PAW files. A threshold shift is the vacuum step of a blank, which is the same stack with a layer of HfO₂, less this stack's. The blank's layer has as many cations as this one. What HSE06 adds to the blank is taken from a blank with eight. No cell was tested for whether bonds still join the silica to the hafnia.", "check_against_measurements": "At this dose the method failed its check. With La, Al and Y, mean shifts from the blank were 0.165 V off, where predicting no shift gives 0.166, though the three came out in the measured order. From the stack with no layer, which wasn't the check's zero, they were 0.05 V off. The measured values were interpolated or scaled from other doses, and the other elements and quantities are unchecked at this one. Measured with Al alone, in other stacks: +40 mV for each 10¹⁴/cm² (Suarez-Segovia et al., IEEE Electron Device Letters), and +0.12 V for 0.56 nm of its oxide (Zheng et al., IEEE Transactions on Electron Devices, 2022). No measured shift was compared for Ca.", "limits": "There is no silicon channel, gate metal or fixed charge, and the layer was put at the interface by hand. The potentials have no explicit long-range electrostatics. PET-MAD's energies favour large dipoles more than r²SCAN's do, so it probably exaggerates differences between layers. The slab's free faces can set its gap. The melt's height is fixed by an assumed volume for each oxide, which the added thickness mostly repeats.", "note": "This is one small glass. Its step scatters from glass to glass by 0.6 to 1.2 V, depending on the layer, so only the mean of many is a prediction. A state's shares are as the DFT code divides it among the atoms, and another division would give other shares.", "zero_of_the_shifts": "The blank only adds HfO₂ to HfO₂, which should shift nothing, yet its vacuum step lies 0.21 ± 0.05 V from that of the stack with no layer, for an unknown cause. So the zero of these shifts is unsure by about that much, and those from the blank were mostly more negative than the measured ones.", "threshold_shift_of_all_cells_V": {"mean": -0.305, "standard_error": 0.076, "cells": 128, "mean_from_the_stack_with_no_layer": -0.091}, "r2SCAN": {"vacuum_step_hafnia_less_silica_eV": 0.298, "slab_gap_eV": 3.144, "highest_filled_state_shares": {"Si": 0.0, "O": 0.94, "Hf": 0.06, "Al": 0.0, "Ca": 0.0}, "lowest_empty_state_shares": {"Si": 0.0, "O": 0.47, "Hf": 0.53, "Al": 0.0, "Ca": 0.0}, "threshold_shift_V": -2.466, "largest_force_left_eV_per_angstrom": 0.088, "dopants": {"Al": {"effective_coordination_number": 3.83, "oxygen_bond_angstrom": 1.775, "share_of_its_oxygens_on_Si": 0.0, "share_of_its_oxygens_on_Hf": 1.0}, "Ca": {"effective_coordination_number": 4.45, "oxygen_bond_angstrom": 2.346, "share_of_its_oxygens_on_Si": 0.11, "share_of_its_oxygens_on_Hf": 0.89}}, "Si_O_Si_bridges": 47, "oxygens_on_one_Si": 2, "O_O_bonds": 0}, "structure_from_the_learned_potentials": {"cell_angstrom": [10.5, 10.5, 28.0], "elements": "Si Si O O Si O Si O Si Si O O O O O O Si O O Si O O Si O O O O O Si O O O O Si O O Si Si O O Si O Si Si O O Si Si O O O O O O Si O O O O O O O Si O O Si O Si Si O O Si O O O O O O Hf O Hf O O O Hf O O O O O O O Hf O O Hf O O O Hf O Hf Hf Hf Hf O Hf O Hf Hf O Hf O O O O O Hf O O Hf Hf O O Hf Hf O O O O O O O O O Hf Hf O O O Hf O Hf Hf O Al Ca Al O O O O Ca", "tags": "010100001110000111011110010011111110011000011100010101100011100111101110222111122111211111221222111121221221211221212112212121111211122211211112111111111", "positions_angstrom": [[4.026, 0.804, 6.202], [8.038, 3.837, 11.827], [7.85, 9.579, 5.356], [7.654, 6.744, 9.975], [6.425, 9.243, 6.114], [7.815, 1.216, 8.57], [9.622, 6.257, 6.032], [5.628, 2.714, 8.85], [4.696, 7.793, 10.843], [2.703, 2.487, 10.601], [0.757, 5.416, 14.46], [0.784, 2.546, 5.511], [5.471, 4.987, 5.563], [0.204, 5.222, 5.331], [9.85, 6.064, 7.65], [5.272, 7.664, 9.325], [6.91, 2.095, 9.62], [2.135, 10.058, 9.794], [6.724, 6.075, 7.624], [6.331, 6.451, 9.099], [10.37, 4.403, 9.798], [3.633, 3.772, 10.34], [0.406, 4.04, 11.274], [9.876, 7.841, 5.684], [8.093, 5.905, 5.522], [4.34, 9.331, 11.184], [2.8, 4.302, 5.451], [1.184, 4.244, 7.524], [7.394, 6.84, 11.58], [6.274, 1.242, 10.852], [1.418, 6.338, 9.332], [2.205, 2.078, 9.13], [7.254, 2.733, 12.744], [4.71, 4.015, 9.14], [5.626, 5.163, 9.778], [3.598, 0.368, 7.736], [8.024, 10.09, 8.48], [1.805, 6.618, 10.885], [5.867, 7.322, 11.857], [4.524, 2.376, 6.046], [1.084, 0.961, 5.815], [5.212, 10.276, 5.73], [9.383, 9.387, 5.926], [8.592, 9.509, 11.553], [9.631, 3.763, 12.232], [3.472, 1.268, 11.316], [1.238, 4.073, 5.912], [2.177, 0.593, 8.524], [4.113, 4.438, 7.703], [5.635, 1.15, 13.683], [6.049, 7.687, 5.715], [3.364, 6.91, 10.944], [2.629, 0.649, 5.334], [8.16, 9.56, 9.995], [6.638, 1.18, 12.44], [6.734, 9.429, 7.716], [9.28, 9.691, 7.531], [1.032, 0.646, 7.402], [7.808, 3.286, 10.311], [1.341, 2.754, 11.421], [0.938, 7.74, 11.604], [10.432, 10.447, 5.233], [4.257, 4.004, 6.146], [7.735, 10.497, 12.5], [7.594, 5.344, 12.151], [0.702, 9.056, 12.535], [10.138, 9.941, 11.674], [0.467, 5.274, 8.544], [3.006, 10.229, 11.18], [8.388, 7.988, 12.128], [2.152, 9.848, 12.516], [6.55, 6.152, 6.029], [5.517, 9.816, 21.955], [7.983, 8.397, 20.612], [2.968, 9.94, 22.068], [7.549, 4.401, 17.594], [0.147, 8.831, 13.991], [0.225, 1.063, 20.061], [3.108, 3.133, 15.923], [10.49, 9.967, 22.111], [9.819, 1.393, 21.758], [7.724, 9.15, 16.373], [0.299, 8.271, 20.135], [9.096, 1.964, 18.094], [9.586, 4.73, 21.625], [1.238, 2.241, 16.174], [5.221, 8.357, 15.474], [9.128, 6.735, 15.788], [8.294, 1.656, 15.177], [4.402, 6.79, 17.664], [3.079, 6.597, 21.996], [8.007, 4.545, 20.441], [4.866, 1.156, 17.948], [0.582, 3.056, 21.905], [8.452, 6.423, 22.086], [6.739, 10.001, 20.385], [6.298, 6.221, 16.211], [5.112, 4.002, 15.647], [5.453, 4.977, 19.93], [4.307, 6.552, 15.424], [5.547, 1.341, 20.149], [5.983, 8.248, 17.473], [4.222, 8.279, 21.506], [1.912, 3.052, 20.379], [8.032, 0.633, 16.879], [2.735, 8.306, 20.092], [1.624, 10.003, 20.462], [1.444, 5.242, 11.779], [4.274, 1.093, 21.759], [0.6, 1.22, 17.756], [0.531, 8.102, 16.9], [9.644, 8.072, 21.663], [0.392, 6.482, 21.967], [6.944, 6.757, 18.597], [2.812, 4.844, 20.152], [0.939, 3.053, 18.626], [5.8, 1.783, 22.767], [5.519, 4.97, 17.859], [6.685, 10.318, 18.358], [8.67, 3.002, 22.467], [6.948, 6.371, 20.569], [0.93, 6.134, 16.366], [8.058, 0.913, 21.037], [0.001, 4.982, 19.905], [4.342, 4.98, 21.66], [9.392, 3.928, 18.479], [2.679, 7.753, 15.826], [4.298, 9.581, 17.666], [3.601, 6.13, 13.638], [3.498, 3.057, 21.83], [3.776, 1.233, 16.236], [10.108, 4.65, 16.857], [2.744, 5.128, 16.211], [5.57, 6.809, 21.943], [2.752, 1.188, 20.238], [1.705, 6.507, 20.398], [6.604, 2.795, 14.949], [5.411, 8.443, 19.834], [6.03, 4.336, 22.447], [4.344, 3.172, 18.019], [2.586, 8.31, 17.75], [7.933, 4.271, 14.854], [9.607, 8.649, 15.712], [6.859, 2.85, 21.527], [1.741, 6.542, 18.333], [7.915, 5.505, 16.1], [4.059, 10.057, 14.818], [2.271, 5.041, 13.687], [1.716, 10.12, 18.355], [6.307, 1.75, 16.712], [2.66, 3.379, 14.008], [9.962, 0.008, 16.605], [10.096, 3.326, 14.865]]}, "structure_after_r2SCAN": {"cell_angstrom": [10.5, 10.5, 28.0], "elements": "Si Si O O Si O Si O Si Si O O O O O O Si O O Si O O Si O O O O O Si O O O O Si O O Si Si O O Si O Si Si O O Si Si O O O O O O Si O O O O O O O Si O O Si O Si Si O O Si O O O O O O Hf O Hf O O O Hf O O O O O O O Hf O O Hf O O O Hf O Hf Hf Hf Hf O Hf O Hf Hf O Hf O O O O O Hf O O Hf Hf O O Hf Hf O O O O O O O O O Hf Hf O O O Hf O Hf Hf O Al Ca Al O O O O Ca", "tags": "010100001110000111011110010011111110011000011100010101100011100111101110222111122111211111221222111121221221211221212112212121111211122211211112111111111", "positions_angstrom": [[4.026, 0.804, 6.202], [8.046, 3.82, 11.839], [7.85, 9.579, 5.356], [7.657, 6.708, 9.976], [6.425, 9.243, 6.114], [7.815, 1.216, 8.57], [9.622, 6.257, 6.032], [5.628, 2.714, 8.85], [4.694, 7.788, 10.84], [2.686, 2.489, 10.617], [0.873, 5.163, 14.436], [0.784, 2.546, 5.511], [5.471, 4.987, 5.563], [0.204, 5.222, 5.331], [9.85, 6.064, 7.65], [5.272, 7.654, 9.32], [6.908, 2.098, 9.628], [2.156, 10.04, 9.771], [6.724, 6.075, 7.624], [6.329, 6.439, 9.106], [10.363, 4.38, 9.766], [3.623, 3.76, 10.328], [0.411, 4.074, 11.264], [9.876, 7.841, 5.684], [8.093, 5.905, 5.522], [4.357, 9.334, 11.175], [2.8, 4.302, 5.451], [1.184, 4.244, 7.524], [7.397, 6.814, 11.582], [6.27, 1.243, 10.857], [1.45, 6.343, 9.264], [2.18, 2.068, 9.145], [7.3, 2.692, 12.75], [4.704, 4.006, 9.144], [5.615, 5.157, 9.774], [3.598, 0.368, 7.736], [8.024, 10.09, 8.48], [1.797, 6.613, 10.838], [5.875, 7.318, 11.842], [4.524, 2.376, 6.046], [1.084, 0.961, 5.815], [5.212, 10.276, 5.73], [9.383, 9.387, 5.926], [8.575, 9.485, 11.543], [9.636, 3.754, 12.208], [3.468, 1.262, 11.299], [1.238, 4.073, 5.912], [2.177, 0.593, 8.524], [4.113, 4.438, 7.703], [5.679, 1.149, 13.717], [6.049, 7.687, 5.715], [3.354, 6.926, 10.956], [2.629, 0.649, 5.334], [8.147, 9.537, 9.982], [6.641, 1.166, 12.445], [6.734, 9.429, 7.716], [9.28, 9.691, 7.531], [1.032, 0.646, 7.402], [7.798, 3.289, 10.315], [1.342, 2.778, 11.448], [0.909, 7.785, 11.456], [10.432, 10.447, 5.233], [4.257, 4.004, 6.146], [7.695, 10.445, 12.484], [7.58, 5.323, 12.167], [0.697, 9.042, 12.452], [10.108, 9.967, 11.67], [0.467, 5.274, 8.544], [3.017, 10.222, 11.164], [8.408, 7.958, 12.11], [2.141, 9.828, 12.474], [6.55, 6.152, 6.029], [5.688, 9.612, 21.912], [8.153, 8.192, 20.569], [3.138, 9.735, 22.025], [7.685, 4.198, 17.586], [0.178, 8.741, 13.913], [0.391, 0.855, 20.009], [3.206, 2.888, 16.072], [10.661, 9.763, 22.068], [9.99, 1.189, 21.715], [7.891, 8.968, 16.344], [0.466, 8.059, 20.085], [9.209, 1.763, 18.085], [9.756, 4.526, 21.582], [1.332, 2.041, 16.193], [5.513, 8.211, 15.405], [9.334, 6.563, 15.803], [8.367, 1.481, 15.147], [4.574, 6.591, 17.581], [3.249, 6.393, 21.952], [8.178, 4.341, 20.398], [4.994, 0.942, 17.959], [0.753, 2.852, 21.861], [8.622, 6.218, 22.043], [6.909, 9.797, 20.342], [6.541, 6.082, 16.19], [5.258, 3.904, 15.816], [5.627, 4.753, 19.886], [4.572, 6.44, 15.383], [5.717, 1.136, 20.106], [6.195, 8.078, 17.434], [4.393, 8.075, 21.463], [2.082, 2.848, 20.336], [8.149, 0.458, 16.847], [2.905, 8.102, 20.049], [1.794, 9.798, 20.418], [1.391, 5.287, 11.687], [4.444, 0.889, 21.716], [0.703, 1.001, 17.768], [0.772, 7.947, 16.739], [9.815, 7.868, 21.62], [0.562, 6.278, 21.924], [7.116, 6.564, 18.558], [2.983, 4.64, 20.108], [1.05, 2.861, 18.607], [5.97, 1.579, 22.724], [5.691, 4.794, 17.812], [6.842, 10.101, 18.316], [8.84, 2.798, 22.424], [7.119, 6.167, 20.525], [0.954, 5.929, 16.349], [8.228, 0.708, 20.994], [0.155, 4.808, 19.858], [4.512, 4.776, 21.617], [9.512, 3.714, 18.49], [2.998, 7.747, 15.738], [4.468, 9.383, 17.604], [3.819, 5.898, 13.651], [3.669, 2.853, 21.786], [3.918, 1.026, 16.238], [10.157, 4.443, 16.827], [2.828, 4.997, 16.016], [5.741, 6.605, 21.899], [2.923, 0.984, 20.194], [1.876, 6.302, 20.354], [6.69, 2.661, 15.001], [5.575, 8.246, 19.786], [6.201, 4.131, 22.403], [4.35, 2.925, 18.038], [2.752, 8.108, 17.684], [8.061, 4.1, 14.855], [9.756, 8.501, 15.668], [7.03, 2.646, 21.484], [1.88, 6.331, 18.242], [8.134, 5.307, 16.124], [4.072, 9.756, 14.937], [2.554, 4.817, 14.102], [1.872, 9.916, 18.307], [6.442, 1.616, 16.776], [2.915, 3.121, 14.13], [10.085, -0.178, 16.585], [10.192, 3.115, 14.802]]}, "run_times": ["melt and quench of 2 cells with the learned potential PET-MAD, 64 runs (153 atoms): 3,004 to 7,152 s each on 4 vCPUs (AMD EPYC).", "r²SCAN relaxation, 128 runs (153 atoms): 80 to 699 s each on 16 vCPUs (AMD EPYC, Intel Xeon).", "HSE06 single point, 4 runs (153 atoms): 375 to 753 s each on 16 vCPUs (AMD EPYC, Intel Xeon)."]}